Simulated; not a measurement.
{"formula": "Sr2PtGaN", "space_group": "P2_1/m", "property": "electric field gradients and quadrupole couplings", "method": {"name": "r²SCAN", "program": "dft", "known_error": "In our tests on 74 crystals, 83 quadrupole couplings of various elements lay typically 10% from the measured ones, and within 25% four times in five, though small ones can be far off."}, "notes": ["The gradients are for atoms at rest. Vzz is the tensor's principal value of largest size. A coupling is the size of eQVzz/h, for the isotope's tabulated quadrupole moment Q (Stone, IAEA, INDC(NDS)-0833, 2021). A site's number counts its element's sites in the structure's order.", "Spin–orbit coupling is left out, which can move the gradients at and beside Pt. In our tests it moved some heavy elements' by next to nothing, and Bi's in Bi₂Se₃ by over half."], "caution": "Some of these results are doubtful; see the notes after them.", "values": {"sites": {"Sr1": {"Vzz_1e21_V_per_m2": 4.46, "asymmetry": 0.05, "isotope": "87Sr", "quadrupole_coupling_size_MHz": 32.9, "highest_NQR_line_MHz": 5.48}, "Sr2": {"Vzz_1e21_V_per_m2": 2.12, "asymmetry": 0.77, "isotope": "87Sr", "quadrupole_coupling_size_MHz": 15.6, "highest_NQR_line_MHz": 2.47}, "Pt": {"Vzz_1e21_V_per_m2": null}, "Ga": {"Vzz_1e21_V_per_m2": 15.2, "asymmetry": 0.85, "Vzz_axis": "along c", "isotope": "69Ga", "quadrupole_coupling_size_MHz": 62.8, "highest_NQR_line_MHz": 34.9}, "N": {"Vzz_1e21_V_per_m2": 2.19, "asymmetry": 0.2, "isotope": "14N", "quadrupole_coupling_size_MHz": 1.08, "highest_NQR_line_MHz": 0.866}}}, "structure": {"cell": {"a": 6.728, "b": 4.126, "c": 8.676, "beta": 109.24}, "sites": [["Sr", "2e", 0.1667, 0.25, 0.3737], ["Sr", "2e", 0.2126, 0.25, 0.9687], ["Pt", "2e", 0.6678, 0.25, 0.3033], ["Ga", "2e", 0.5277, 0.25, 0.7336], ["N", "2e", 0.8214, 0.25, 0.8296]], "relaxed_in": "r²SCAN", "starting_structure": "a calculated one from the Alexandria database"}, "ground_state": {"method": "r²SCAN", "program": "dft", "energy_above_hull_meV_per_atom": 55, "magnetic_order": "none"}, "notes_on_the_results": {"notes": ["In 10²¹ V/m², Vzz comes out as −20.7 (asymmetry 0.47) at Pt. That isn't given as a value, since it's what is left of large parts that cancel, on which our codes have disagreed.", "By Löwdin's projections, Ga's p orbital along the axis of Vzz holds 0.63 electrons, and the two across it 0.69 each on average. These counts move charge from anions to cations, so they compare only between sites with like neighbours, and to about 0.03 electron. In our tests an imbalance of under 0.2 electron followed the gradient poorly.", "At Sr1, Sr2 and N, a coarser mesh of k-points may change the gradient by up to a quarter, or by 0.04 × 10²¹ V/m² where it is small.", "Where the asymmetry is near 1, Vzz's sign and axis say little."]}, "run_times": {"this_property": ["r²SCAN single point with electric field gradients, 2 runs (10 atoms): 23 s (880 k-points) and 30 s (1,764 k-points) on 16 vCPUs (AMD EPYC).", "r²SCAN single point (10 atoms, 384 k-points): 14 s on 16 vCPUs (AMD EPYC).", "Together these used 18 vCPU-minutes."]}}